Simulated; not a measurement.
{"formula": "CsMn2O4", "space_group": "Pmmn", "property": "orbital make-up of the electronic states", "method": {"name": "r²SCAN+U (U = 1.7 eV on Mn), with Löwdin's projections of the states", "program": "our DFT code", "known_error": "In our tests on eleven compounds of Cr to Ni, VASP's U, which acts on other orbitals than our DFT code's, gave the d states 1 to 9 points more of the valence edge, in one made the lowest empty state another band's, and moved the d states' centre up by up to 0.4 eV and the anion's p down by up to 0.6 in the five where those were compared, while another choice of orbitals often changes a share by 10 to 60% of itself."}, "notes": ["Our DFT code projects the states on free atoms' orbitals, made orthogonal by Löwdin's method, and our own script averages over energy, so counts and shares are approximate.", "A shell's centre is the mean energy of the middle 80% of its filled states, over all its element's atoms, and its marks are the means around their 10% and 90% points. Its count includes its share of the bonds, so a formally empty shell has one too.", "What a shell has below the lowest energy that is counted, as in the 2s bands of N, O and F, is left out, so its count can be short.", "Energies are from the valence-band top, and states are counted down to −12 eV, or −17 for Cs 5p. A shell may have gaps between its marks, so its centre is a mean and needn't be a level. Weight in a distant band can pull a mark far out, and the centre too.", "The U lowers the filled states of the shell that it acts on and raises the empty ones, so these figures depend on its size.", "The shares of the highest filled and the lowest empty state are means over any states that are degenerate with them. Those within 0.3 eV can differ, since a flatter band nearby can outweigh that state.", "The rest of the states lies in shells that aren't named, such as most elements' outer s, or in no orbital, as between the atoms. Most metals' empty p shells aren't projected on, so their neighbours' counts and shares take in part of that weight.", "The empty d shell of Cs isn't projected on, so the other atoms' shares take in part of that weight.", "These states are calculated without spin–orbit coupling, which would split Cs 5p.", "The remaining notes are on the crystal's structure and ground state.", "In our tests on oxides, the gap in r²SCAN with a U missed measured ones by 0.5 eV on average, and was about as often too wide as too narrow.", "r²SCAN+U can choose the wrong magnetic order, or give one to a crystal that really has none."], "caution": "The crystal's structure or ground state is in some doubt; see the notes after the results.", "structure": {"origin_choice": 2, "cell": {"a": 5.735, "b": 13.937, "c": 5.331}, "sites": [["Cs", "2a", 0.25, 0.25, 0.1372], ["Cs", "2b", 0.25, 0.75, 0.3956], ["Mn", "4c", 0, 0, 0], ["Mn", "4e", 0.25, 0.0021, 0.5014], ["O", "4e", 0.25, 0.0659, 0.8232], ["O", "4e", 0.25, 0.562, 0.1761], ["O", "8g", 0.0018, 0.5771, 0.6261]], "relaxed_in": "r²SCAN+U (U = 1.7 eV on Mn)", "starting_structure": "a guess, made by putting other elements into another crystal's structure, and relaxing or resizing it with learned potentials"}, "values": {"filled_shells": {"Cs 5p": {"electrons_per_atom": 5.9, "centre_eV": -8.55, "lower_mark_eV": -9.2, "upper_mark_eV": -7.3}, "Mn 3d": {"electrons_per_atom": 4.8, "centre_eV": -4.49, "lower_mark_eV": -6.6, "upper_mark_eV": -2.1}, "O 2p": {"electrons_per_atom": 5.0, "centre_eV": -3.77, "lower_mark_eV": -6.1, "upper_mark_eV": -1.8}}, "shares_within_0.3_eV_of_the_valence_band_top_percent": {"O 2p": 63, "Mn 3d": 34, "the rest": 3}, "shares_within_0.3_eV_of_the_conduction_band_bottom_percent": {"Mn 3d": 53, "O 2p": 37, "the rest": 10}, "shares_of_the_highest_filled_state_percent": {"O 2p": 65, "Mn 3d": 32, "the rest": 2}, "shares_of_the_lowest_empty_state_percent": {"Mn 3d": 52, "O 2p": 34, "the rest": 14}, "other_spins_edge_below_the_valence_band_top_eV": 1.59, "other_spins_edge_above_the_conduction_band_bottom_eV": 0.79, "top_and_bottom_have_opposite_spins": false}, "ground_state": {"method": "r²SCAN+U", "program": "our DFT code", "energy_above_hull_meV_per_atom": 0, "magnetic_order": "ferromagnetic", "kind_of_order_is_decided_in_this_method": false}, "notes_on_the_results": {"notes": ["The highest energy at which Cs 5p holds most of the states is −7.92 eV, and the next band begins 0.05 eV above that.", "The remaining notes are on the crystal's structure and ground state.", "The magnetic order is undecided, since the lowest states are too close to rank with confidence.", "The gap depends on the order: in r²SCAN+U and on the same k-points, another state, with opposed spins and no net moment, has a gap that is 0.11 eV wider.", "The electrons with a U may settle in several states, and this is the lowest that a search found in this cell."]}, "run_times": {"this_property": ["Our DFT code, r²SCAN+U single point with density of states (28 atoms, 75 k-points, 440-point k-mesh for the density of states, spin-polarised): 2.7 min on 16 vCPUs (Intel Xeon)."]}}